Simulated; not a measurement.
{"formula": "Cs2LiNp3O12", "space_group": "R-3m", "property": "elastic stiffness", "method": {"name": "r²SCAN, from the stresses under strains of about 1% with the atoms relaxed, at 0 K", "program": "dft", "known_error": "In our tests of r²SCAN on semiconductors and insulators without moments, the bulk modulus was typically 6% from the measured one (167 crystals), and the shear modulus 4%, mostly too high (57)."}, "notes": ["The constants are the independent ones, in Voigt's notation, with x along a and y in the plane of a and b.", "The first three moduli are a polycrystal's, as Hill's means of Reuss's and Voigt's bounds, and they give the sound speeds and the Debye temperature. The hydrostatic bulk modulus is a single crystal's, in the limit of zero pressure. The minimum conductivity is Cahill's estimate of what vibrations alone would carry in the same solid fully disordered, at high temperature, and isn't the crystal's.", "An elastically stable crystal can still have unstable vibrations.", "The values leave out spin–orbit coupling.", "The remaining notes are on the crystal's structure and ground state.", "Where empty 5f levels set the gap, that in r²SCAN can be far narrower than a hybrid functional's, and we haven't tested it against measurement.", "With spin–orbit coupling a gap in r²SCAN is usually too narrow, so it needn't be nearer the real one than the gap without."], "values": {"bulk_modulus_GPa": 47.8, "shear_modulus_GPa": 26.2, "young_modulus_GPa": 66.5, "poisson_ratio": 0.27, "elastically_stable": true, "elastic_constants_GPa": {"C11": 121, "C12": 44.9, "C13": 19.2, "C33": 58.7, "C44": 16.4, "C14": -2.6}, "density_g_per_cm3": 6.22, "hydrostatic_bulk_modulus_GPa": 43.6, "bulk_modulus_bounds_GPa": [43.6, 52.0], "shear_modulus_bounds_GPa": [23.7, 28.7], "universal_anisotropy_index": 1.2, "bulk_over_shear_modulus": 1.82, "young_moduli_along_x_y_z_GPa": [101, 101, 54.3], "linear_compressibilities_along_x_y_z_per_TPa": [4.38, 4.38, 14.2], "longitudinal_sound_speed_km_per_s": 3.65, "transverse_sound_speed_km_per_s": 2.05, "mean_sound_speed_km_per_s": 2.29, "debye_temperature_K": 262, "minimum_lattice_thermal_conductivity_W_per_m_K": 0.64}, "structure": {"cell": {"a": 7.902, "c": 17.429}, "sites": [["Cs", "6c", 0, 0, 0.3764], ["Li", "3a", 0, 0, 0], ["Np", "9d", 0.5, 0, 0.5], ["O", "18h", 0.1291, 0.8709, 0.1922], ["O", "18h", 0.1279, 0.8721, 0.9327]], "relaxed_in": "r²SCAN", "starting_structure": "a calculated one from the Alexandria database"}, "ground_state": {"method": "r²SCAN", "program": "dft", "energy_above_hull_meV_per_atom": 18, "magnetic_order": "none"}, "run_times": {"this_property": ["r²SCAN relaxation in a fixed cell for the elastic constants, 5 runs (18 atoms, 4×4×4 k-mesh): from 18 s (2 steps) to 2.1 min (8 steps) on 16 vCPUs (Intel Xeon), summing to 6.7 min."]}}